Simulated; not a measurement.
{"formula": "Sr4Tl3Pb", "space_group": "I4/mmm", "property": "electric field gradients and quadrupole couplings", "method": {"name": "r²SCAN", "program": "dft", "known_error": "These runs use the DFT code's usual PAW data, as the ground state did."}, "notes": ["The gradients are for atoms at rest. Vzz is the tensor's principal value of largest size. A coupling is the size of eQVzz/h, for the isotope's tabulated quadrupole moment Q (Stone, IAEA, INDC(NDS)-0833, 2021). A site's number counts its element's sites in the structure's order.", "Spin–orbit coupling is left out, which can move the gradients at and beside Tl and Pb. In our tests it moved some heavy elements' by next to nothing, and Bi's in Bi₂Se₃ by over half.", "We haven't compared a gradient at Tl1 and Tl2 with measurement, so the known error doesn't cover it.", "The gradients are those of the magnetic state, whose order, uneven filling of the orbitals or slight distortion can give a site a gradient or an asymmetry that the structure's symmetry forbids. Where it makes a site's atoms differ, the largest is given. An NQR line leaves out the hyperfine field of that order, which would split it."], "caution": "Some of these results are doubtful; see the notes after them.", "values": {"sites": {"Sr": {"Vzz_1e21_V_per_m2": 0.56, "asymmetry": 0.48, "Vzz_axis": "at right angles to c", "isotope": "87Sr", "quadrupole_coupling_size_MHz": 4.17, "highest_NQR_line_MHz": 0.681}, "Tl1": {"Vzz_1e21_V_per_m2": -20.2, "asymmetry": 0.0}, "Tl2": {"Vzz_1e21_V_per_m2": 7.55, "asymmetry": 0.0}, "Pb": {"Vzz_1e21_V_per_m2": null}}}, "structure": {"cell": {"a": 5.753, "c": 16.441}, "sites": [["Sr", "8g", 0, 0.5, 0.1255], ["Tl", "2a", 0, 0, 0], ["Tl", "4e", 0, 0, 0.248], ["Pb", "2b", 0, 0, 0.5]], "relaxed_in": "r²SCAN", "starting_structure": "a calculated one from the Alexandria database"}, "ground_state": {"method": "r²SCAN", "program": "dft", "energy_above_hull_meV_per_atom": 12, "magnetic_order": "antiferromagnetic"}, "notes_on_the_results": {"notes": ["In 10²¹ V/m², Vzz comes out as −1.82 (asymmetry 0.00) at Pb. That isn't given as a value, since it changes much with the k-points.", "At Tl1 and Tl2, a coarser mesh of k-points may change the gradient by up to a quarter, or by 0.04 × 10²¹ V/m² where it is small.", "The remaining notes are on the crystal's structure and ground state.", "Only some starts reach its moments, and DFT often gives such a metal moments that the real one lacks, so this one's may not be real."]}, "run_times": {"this_property": ["r²SCAN single point with electric field gradients (16 atoms, 384 k-points, spin-polarised): 33 s on 16 vCPUs (Intel Xeon).", "r²SCAN single point with electric field gradients on a coarser k-mesh as a check (16 atoms, 243 k-points, spin-polarised): 52 s on 4 vCPUs (Intel Xeon).", "Together these used 12 vCPU-minutes."]}}